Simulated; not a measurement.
{"formula": "TiS3", "space_group": "P2_1/m", "property": "an insulator's quasiparticle gap, with spin–orbit coupling", "method": {"name": "G₀W₀ with spin–orbit coupling, starting from the crystal as relaxed in r²SCAN+rVV10", "program": "dft", "run_in": "G₀W₀ from r²SCAN", "as_run": ["G₀W₀ from r²SCAN, by the DFT code, on the structure that r²SCAN+rVV10 relaxed in the DFT code, with the screening's full dependence on frequency and without phonons."], "in_general": "One step of many-body perturbation theory corrects the band edges, usually r²SCAN's. With elements beyond Ni, each then moves as spin–orbit coupling moves it in r²SCAN. Excitons and phonons are left out. On 23 heavy-atom crystals it missed measured gaps by 0.2 eV on average and 0.9 at worst, mostly too wide. Beyond those, CsF's was 0.8 too narrow. Copper's filled d levels make gaps about 1 eV too narrow, probably partly because our basis is incomplete. The DFT code calculates the quasiparticle levels, and r²SCAN's with and without the coupling. Our own scripts extrapolate the first in plane waves and k-points, interpolate them onto the crystal's denser bands, and add the coupling's effect.", "caveats": ["No parameter was fitted to measurement, but r²SCAN is G₀W₀'s usual start here because it came nearest to measured gaps in tests, which may have included this crystal."]}, "values": {"band_gap_by_G₀W₀_in_eV": 1.12, "least_direct_gap_by_G₀W₀_in_eV": 1.14, "excess_of_the_least_direct_gap_over_the_band_gap_by_G₀W₀_in_eV": 0.02}, "structure": {"cell": {"a": 4.996, "b": 3.402, "c": 8.818, "beta": 97.44}, "sites": [["Ti", "2e", 0.2155, 0.25, 0.3476], ["S", "2e", 0.0293, 0.25, 0.822], ["S", "2e", 0.6227, 0.25, 0.8254], ["S", "2e", 0.7381, 0.25, 0.4498]], "relaxed_in": "r²SCAN+rVV10", "starting_structure": "a measured one from the Crystallography Open Database"}, "notes_on_the_results": {"notes": ["G₀W₀ from r²SCAN, by the DFT code, on the structure that r²SCAN+rVV10 relaxed in the DFT code, with the screening's full dependence on frequency and without phonons.", "Band gap by G₀W₀: 1.12 eV, indirect, from Γ to the zone-boundary point k = (0, 0, 0.5). The least direct gap is 1.14 eV, at the zone-boundary point k = (0, 0, 0.5). Other k-points, in another valley or along a flat band, lie so near an edge in energy that whether the gap is direct is too close to tell. Taken at face value, the valence band is 0.02 eV lower at the zone-boundary point k = (0, 0, 0.5) than at Γ. Here k is in the reciprocal axes of the conventional cell. No atom is heavy enough for spin–orbit coupling to matter, so it wasn't calculated.", "In r²SCAN without rVV10, G₀W₀'s two edge states lie 0.50 eV apart. With bare exact exchange in place of r²SCAN's exchange and correlation they would lie 7.9 eV apart, so screening takes back 6.8 eV. The quasiparticles' weights Z are 0.73 at the top and 0.71 at the bottom.", "Convergence: 112 k-points, with the screening and the empty bands cut off at 100 eV, give an unconverged 1.07 eV. Extrapolating the mesh, from 50 and 112 points, changes that by 0.00 eV. Extrapolating the basis, by runs with harder PAW files and cutoffs of up to 260 eV on a coarser mesh, and by a remainder that is fitted to higher cutoffs in small cells, changes it by +0.05 eV. The numerical error is about ±0.05 eV, mostly from the basis."], "on_the_method": {"caveats": ["The numerical error is about ±0.05 eV, mostly from the basis."], "uncertainty_of_the_calculation": {"band gap": "0.05 eV"}}}, "run_times": {"this_calculation": ["G₀W₀@r²SCAN quasiparticle energies with their ground state, 5 runs (8 atoms): from 23 s (4 k-points, 368 bands, 100 eV screening cutoff) to 7.1 min (50 k-points, 368 bands, 100 eV screening cutoff) on 4 vCPUs (Intel Xeon), summing to 16 min.", "G₀W₀@r²SCAN quasiparticle energies with their ground state (8 atoms, 112 k-points, 368 bands, 100 eV screening cutoff): 6.9 min on 16 vCPUs (AMD EPYC).", "r²SCAN+rVV10 single point with band energies (8 atoms, 150 k-points, bands at 53 k-points): 15 s on 4 vCPUs (Intel Xeon).", "Together these used 3.0 vCPU-hours."]}}